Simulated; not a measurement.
{"formula": "TiVPt6", "space_group": "P4/mmm", "property": "relaxed structure and formation energy", "method": {"name": "r²SCAN", "program": "our DFT code", "known_error": "On magnetic metals in our tests, it missed measured formation enthalpies by 0.08 eV per atom and volumes by 2% on average. Its competing phases and elements may have used any of our builds. Put on one zero, their energies agreed within 0.13 meV per atom in nine of ten, but about one magnetic run in fifty ended in another state."}, "notes": ["A learned potential took the relaxation's first steps, and DFT finished it. No distortion of lower symmetry was looked for, except any that an order of spins or orbitals brings, so the crystal may be unstable against one.", "The values with spin–orbit coupling rest on a further run, with no atom moved and the spins started along c. All the others leave it out. In our tests on six compounds, our DFT code and VASP differed by 0.01 eV per atom on average in the coupling's effect on the formation energy.", "The hull is built from a list of measured and predicted phases of these elements, in the same method. Most of those were relaxed by a learned potential and then loosely by DFT, which in a few left the potential's cell as it was.", "In our tests the cohesive energies of 22 transition metals missed by 0.4 eV per atom on average, and a compound carries its elements' errors in proportion.", "The states at the Fermi level are averaged over about 0.1 eV.", "A label such as Pt1 counts that element's sites, in the structure's order.", "The formation energy is relative to ω-Ti (lower in r²SCAN than its usual form), bcc V and fcc Pt.", "Our list of phases has no other structure of this formula, so none was compared.", "r²SCAN can give a metal moments that are too large, or that the real one lacks, and can choose the wrong order."], "structure": {"cell": {"a": 3.912, "c": 7.825}, "sites": [["Ti", "1a", 0, 0, 0], ["V", "1b", 0, 0, 0.5], ["Pt", "1c", 0.5, 0.5, 0], ["Pt", "1d", 0.5, 0.5, 0.5], ["Pt", "4i", 0, 0.5, 0.2489]], "relaxed_in": "r²SCAN", "before_relaxation": {"source": "a calculated one from the Alexandria database", "space_group": "P4/mmm", "cell": {"a": 3.931, "c": 7.888}, "sites": [["Ti", "1a", 0, 0, 0], ["V", "1b", 0, 0, 0.5], ["Pt", "1c", 0.5, 0.5, 0], ["Pt", "1d", 0.5, 0.5, 0.5], ["Pt", "4i", 0, 0.5, 0.25]]}}, "values": {"formation_energy_eV_per_atom": -0.721, "energy_above_hull_meV_per_atom": 2, "cohesive_energy_eV_per_atom": 6.15, "band_gap_eV": 0.0, "states_at_fermi_level_per_eV_per_atom": 0.57, "unenhanced_sommerfeld_coefficient_mJ_per_K2_per_mol_of_atoms": 1.33, "density_g_per_cm3": 17.6, "volume_Å3_per_atom": 14.97, "magnetic_order": "ferromagnetic", "kind_of_order_is_decided_in_this_method": true, "net_moment_μB_per_formula_unit": 1.65, "formation_energy_with_spin_orbit_eV_per_atom": -0.701, "band_gap_with_spin_orbit_eV": 0.0, "states_at_fermi_level_with_spin_orbit_per_eV_per_atom": 0.55, "dimensions_of_bonding": 3, "is_polar": false, "nearest_neighbours_Å": {"Pt–Pt": 2.76, "Ti–Pt": 2.76, "V–Pt": 2.77}, "neighbours": {"Ti": "12 Pt (8 at 2.76 and 4 at 2.77 Å) [cuboctahedron]", "V": "12 Pt at 2.77 Å [cuboctahedron]", "Pt1": "8 Pt at 2.76 Å and 4 Ti at 2.77 Å [cuboctahedron]", "Pt2": "4 V at 2.77 Å and 8 Pt at 2.77 Å [cuboctahedron]", "Pt3": "2 Ti at 2.76 Å, 8 Pt (2 at 2.76 and 6 at 2.77 Å) and 2 V at 2.77 Å [cuboctahedron]"}, "shortest_distances_of_other_pairs_Å": {"Ti–Ti": 3.91, "V–V": 3.91, "Ti–V": 3.91}, "lowest_mixture_of_other_formulas": [{"formula": "VPt3", "space_group": "Pm-3m", "share_of_atoms": 0.5, "formation_energy_eV_per_atom": -0.524, "structure_is_from": "the Materials Project"}, {"formula": "TiPt3", "space_group": "P-3m1", "share_of_atoms": 0.5, "formation_energy_eV_per_atom": -0.921, "structure_is_from": "the Materials Project"}], "energy_above_that_mixture_meV_per_atom": 2}, "run_times": {"relaxation_and_ground_state": ["The learned potential PET-OMat, first guess at the structure, which DFT may not use (8 atoms): 7 s on 4 vCPUs (Intel Xeon).", "Our DFT code, r²SCAN single point, 11 runs: from 9 s (8 atoms, 294 k-points, light settings) to 41 s (16 atoms, 196 k-points, spin-polarised, light settings) on 4 vCPUs (AMD EPYC), summing to 3.8 min.", "Our DFT code, r²SCAN single point, 4 runs (spin-polarised): from 13 s (16 atoms, 150 k-points, light settings) to 42 s (32 atoms, 96 k-points, light settings) on 16 vCPUs (AMD EPYC), summing to 1.7 min.", "Our DFT code, r²SCAN relaxation (8 atoms, 294 k-points, spin-polarised, 4 steps): 10 s on 16 vCPUs (AMD EPYC).", "Our DFT code, r²SCAN single point with band energies (8 atoms, 784 k-points, bands at 186 k-points, spin-polarised): 15 s on 16 vCPUs (AMD EPYC).", "Our DFT code, r²SCAN single point with density of states (8 atoms, 144 k-points, 1,152-point k-mesh for the density of states, spin-polarised): 27 s on 4 vCPUs (AMD EPYC).", "Our DFT code, r²SCAN+SOC single point with density of states (8 atoms, 144 k-points, 1,152-point k-mesh for the density of states): 24 s on 16 vCPUs (AMD EPYC).", "Together these used 57 vCPU-minutes."]}}